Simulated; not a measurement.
{"formula": "Ra3Tc2O7", "space_group": "I4/mmm", "property": "band gap", "method": {"name": "HSE06, without phonons or spin–orbit coupling", "program": "dft", "known_error": "In our one test on a magnet of a 4d or 5d metal HSE06's gap was about 2 eV wider than the measured one, and in 44 magnetic insulators of 3d metals it missed by 0.7 eV on average."}, "notes": ["Whether the gap is direct is judged in the zone of the magnetic cell, which is twice as large as the crystal's primitive cell and folds its bands.", "Excitations within a partly filled d shell can absorb light far below this gap.", "Spin–orbit coupling, which is left out, may change this gap.", "The remaining notes are on the crystal's structure and ground state.", "Nearly all the compounds of Ra from which the hull is built are copies of like elements' compounds, so a missing competing phase is likelier than usual.", "r²SCAN can choose the wrong magnetic order, or give one to a crystal that really has none."], "values": {"band_gap_eV": 2.69, "gap_type": "direct", "least_direct_gap_eV": 2.69, "band_gap_with_spin_orbit_eV": null}, "structure": {"cell": {"a": 4.083, "c": 22.07}, "sites": [["Ra", "2a", 0, 0, 0], ["Ra", "4e", 0, 0, 0.1838], ["Tc", "4e", 0, 0, 0.4061], ["O", "2b", 0, 0, 0.5], ["O", "4e", 0, 0, 0.315], ["O", "8g", 0, 0.5, 0.0946]], "relaxed_in": "r²SCAN", "starting_structure": "a guess, made by putting other elements into another crystal's structure, with its cell estimated from like compounds, by learned potentials and a fit to DFT's volumes"}, "ground_state": {"method": "r²SCAN", "program": "dft", "energy_above_hull_meV_per_atom": 7, "band_gap_eV": 1.42, "band_gap_with_spin_orbit_eV": 1.4, "magnetic_order": "antiferromagnetic"}, "notes_on_the_results": {"notes": ["HSE06 with spin–orbit coupling isn't set up here for magnets. The change that the coupling makes in r²SCAN would leave a gap of 2.67 eV, but what it does to this partly filled shell there needn't hold in HSE06."]}, "run_times": {"this_property": ["HSE06 single point with band energies (24 atoms, 15 k-points, bands at 3 k-points, spin-polarised): 37 s on 32 vCPUs (Intel Xeon)."]}}